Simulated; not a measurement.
{"formula": "ScPt2Zn2", "space_group": "P2_1/m", "property": "relaxed structure and formation energy", "method": {"name": "r²SCAN", "program": "our DFT code", "known_error": "On alloys and other crystals with few anions or none in our tests, it missed measured formation enthalpies by 0.05 eV per atom and volumes by 1.5% on average. Its competing phases and elements may have used any of our builds. Put on one zero, their energies agreed within 0.13 meV per atom in nine of ten, but about one magnetic run in fifty ended in another state."}, "notes": ["A learned potential took the relaxation's first steps, and DFT finished it. No distortion of lower symmetry was looked for, except any that an order of spins or orbitals brings, so the crystal may be unstable against one.", "The values with spin–orbit coupling rest on a further run, with no atom moved. All the others leave it out. In our tests on six compounds, our DFT code and VASP differed by 0.01 eV per atom on average in the coupling's effect on the formation energy.", "The hull is built from a list of measured and predicted phases of these elements, in the same method. Most of those were relaxed by a learned potential and then loosely by DFT, which in a few left the potential's cell as it was.", "In our tests the cohesive energies of 22 transition metals missed by 0.4 eV per atom on average, and a compound carries its elements' errors in proportion.", "The states at the Fermi level are averaged over about 0.1 eV.", "A label such as Pt1 counts that element's sites, in the structure's order.", "The formation energy is relative to hcp Sc (ferromagnetic in r²SCAN, unlike the real metal; the moments lower that metal by about 40 meV per Sc atom), fcc Pt and hcp Zn.", "Our list of phases has no other structure of this formula, so none was compared."], "structure": {"cell": {"a": 4.836, "b": 4.588, "c": 7.358, "beta": 108.43}, "sites": [["Sc", "2e", 0.0742, 0.25, 0.2981], ["Pt", "2e", 0.6674, 0.25, 0.4749], ["Pt", "2e", 0.8543, 0.25, 0.8963], ["Zn", "2e", 0.2953, 0.25, 0.7056], ["Zn", "2e", 0.4477, 0.25, 0.0804]], "relaxed_in": "r²SCAN", "before_relaxation": {"source": "a calculated one from the Alexandria database", "space_group": "P2_1/m", "cell": {"a": 4.86, "b": 4.635, "c": 7.452, "beta": 108.7}, "sites": [["Sc", "2e", 0.0763, 0.25, 0.2976], ["Pt", "2e", 0.672, 0.25, 0.4764], ["Pt", "2e", 0.856, 0.25, 0.896], ["Zn", "2e", 0.2918, 0.25, 0.7031], ["Zn", "2e", 0.4502, 0.25, 0.0815]]}}, "values": {"formation_energy_eV_per_atom": -0.83, "energy_above_hull_meV_per_atom": 50, "cohesive_energy_eV_per_atom": 4.5, "band_gap_eV": 0.0, "states_at_fermi_level_per_eV_per_atom": 0.38, "unenhanced_sommerfeld_coefficient_mJ_per_K2_per_mol_of_atoms": 0.89, "density_g_per_cm3": 12.13, "volume_Å3_per_atom": 15.49, "magnetic_order": "none", "formation_energy_with_spin_orbit_eV_per_atom": -0.805, "band_gap_with_spin_orbit_eV": 0.0, "states_at_fermi_level_with_spin_orbit_per_eV_per_atom": 0.39, "dimensions_of_bonding": 3, "is_polar": false, "nearest_neighbours_Å": {"Pt–Zn": 2.62, "Zn–Zn": 2.62, "Sc–Pt": 2.68}, "neighbours": {"Sc": "7 Pt at 2.68 to 2.88 Å and 5 Zn at 2.77 to 2.95 Å [anticuboctahedron]", "Pt1": "4 Sc (1 at 2.68, 1 at 2.75 and 2 at 2.88 Å), 5 Zn at 2.69 to 2.97 Å and 3 Pt (2 at 2.90 and 1 at 2.94 Å) [anticuboctahedron]", "Pt2": "6 Zn at 2.62 to 2.90 Å, 3 Sc (2 at 2.78 and 1 at 2.81 Å) and 3 Pt (2 at 2.87 and 1 at 2.94 Å) [anticuboctahedron]", "Zn1": "3 Zn (1 at 2.62 and 2 at 2.84 Å), 6 Pt at 2.62 to 2.97 Å and 3 Sc (1 at 2.85 and 2 at 2.90 Å) [anticuboctahedron]", "Zn2": "5 Zn (1 at 2.62, 2 at 2.70 and 2 at 2.84 Å), 5 Pt (1 at 2.72, 2 at 2.75 and 2 at 2.76 Å) and 2 Sc at 2.77 and 2.95 Å [anticuboctahedron]"}, "shortest_distances_of_other_pairs_Å": {"Sc–Sc": 3.99}, "lowest_mixture_of_other_formulas": [{"formula": "ScPt2Zn", "space_group": "I4/mmm", "share_of_atoms": 0.533, "formation_energy_eV_per_atom": -1.048, "structure_is_from": "OQMD"}, {"formula": "PtZn3", "space_group": "I4/mmm", "share_of_atoms": 0.267, "formation_energy_eV_per_atom": -0.441, "structure_is_from": "the Materials Project"}, {"formula": "ScPtZn", "space_group": "Cmcm", "share_of_atoms": 0.2, "formation_energy_eV_per_atom": -1.015, "structure_is_from": "the Materials Project"}], "energy_above_that_mixture_meV_per_atom": 50}, "notes_on_the_results": {"notes": ["No lower state came from starting with parallel or opposed spins."]}, "run_times": {"relaxation_and_ground_state": ["The learned potential PET-MAD, first guess at the structure, which DFT may not use (10 atoms): 12 s on 4 vCPUs (AMD EPYC).", "Our DFT code, r²SCAN single point, 2 runs (10 atoms): 10 s (192 k-points, light settings) and 16 s (75 k-points, spin-polarised) on 4 vCPUs (AMD EPYC).", "Our DFT code, r²SCAN single point, 9 runs: from 9 s (10 atoms, 192 k-points, spin-polarised, light settings) to 20 s (20 atoms, 96 k-points, spin-polarised, light settings) on 16 vCPUs (AMD EPYC), summing to 2.1 min.", "Our DFT code, r²SCAN relaxation (10 atoms, 240 k-points, 6 steps): 15 s on 16 vCPUs (AMD EPYC).", "Our DFT code, r²SCAN single point with band energies (10 atoms, 288 k-points, bands at 416 k-points): 13 s on 16 vCPUs (AMD EPYC).", "Our DFT code, r²SCAN single point with density of states (10 atoms, 120 k-points, 960-point k-mesh for the density of states): 13 s on 16 vCPUs (AMD EPYC).", "Our DFT code, r²SCAN+SOC single point with density of states (10 atoms, 120 k-points, 960-point k-mesh for the density of states): 49 s on 16 vCPUs (AMD EPYC).", "Together these used 61 vCPU-minutes."]}}